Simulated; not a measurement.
{"formula": "Zr2Zn3In", "space_group": "Fmmm", "property": "Bader charges", "method": {"name": "r²SCAN, with Bader's analysis of the density", "program": "our DFT code", "known_error": "In our tests on over 100 crystals, our DFT code's and VASP's mean charges of an element differed by 0.01 e in the median, and by about 0.3 e at most, in perchlorates, where our DFT code's match a calculation with all the electrons."}, "notes": ["Sites are numbered by element in the order of the structure's list, and are given only where an element's atoms differ by 0.05 e or more.", "A Bader charge is not an oxidation state: in a salt it's usually smaller, and in an alloy it also counts how the atoms share the space.", "Our own script averages the atoms' charges, and gives any maximum of the density on a bond between two like atoms of a non-metal or metalloid to those atoms.", "Electrons between the atoms, as in an electride, count as an atom's unless the density has a maximum there."], "structure": {"cell": {"a": 6.497, "b": 8.834, "c": 15.29}, "sites": [["Zr", "8f", 0.25, 0.25, 0.25], ["Zr", "8g", 0.2441, 0, 0], ["Zn", "8i", 0, 0, 0.1619], ["Zn", "16m", 0, 0.2428, 0.0806], ["In", "8i", 0, 0, 0.3342]], "relaxed_in": "r²SCAN", "starting_structure": "a calculated one from the Alexandria database"}, "values": {"mean_charges_e": {"Zr": 1.28, "Zn": -0.58, "In": -0.81}, "charges_of_unlike_sites_e": {"Zr1": 1.25, "Zr2": 1.3}, "mean_basin_volumes_Å3": {"Zr": 16.5, "Zn": 17.8, "In": 23.4}}, "ground_state": {"method": "r²SCAN", "program": "our DFT code", "energy_above_hull_meV_per_atom": 27, "magnetic_order": "none"}, "run_times": {"this_property": ["Our DFT code, r²SCAN single point with Bader charges (12 atoms, 384 k-points): 50 s on 4 vCPUs (AMD EPYC)."]}}